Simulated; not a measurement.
{"formula": "CaZrWO6", "space_group": "P-31c", "property": "relaxed structure and formation energy", "method": {"name": "r²SCAN", "program": "dft", "known_error": "On oxides and halides in our tests, it missed measured formation enthalpies by 0.07 eV per atom and volumes by 1% on average. Its competing phases and elements may have used one too. Put on one zero, their energies agreed within 0.13 meV per atom in nine of ten, but about one magnetic run in fifty ended in another state."}, "notes": ["A learned potential took the relaxation's first steps, and DFT finished it. No distortion of lower symmetry was looked for, except any that an order of spins or orbitals brings, so the crystal may be unstable against one.", "The values with spin–orbit coupling rest on a further run, with no atom moved. All the others leave it out.", "The hull is built from a list of measured and predicted phases of these elements, in the same method. Most of those were relaxed by a learned potential and then loosely by DFT, which in a few left the potential's cell as it was.", "In our tests the cohesive energies of 22 transition metals missed by 0.4 eV per atom on average, and a compound carries its elements' errors in proportion.", "The formation energy is relative to fcc Ca, ω-Zr (lower in r²SCAN than its usual form), bcc W and O₂ molecules.", "Our list of phases has no other structure of this formula, so none was compared.", "In a wide-gap oxide of Ti, V, Nb, Ta, Mo or W, the gap in r²SCAN is typically 0 to 15% below the measured edge of absorption, by our tests."], "values": {"formation_energy_eV_per_atom": -3.055, "energy_above_hull_meV_per_atom": 109, "cohesive_energy_eV_per_atom": 6.7, "band_gap_eV": 3.93, "gap_is_direct": false, "least_direct_gap_eV": 3.97, "density_g_per_cm3": 5.64, "volume_Å3_per_atom": 13.45, "magnetic_order": "none", "formation_energy_with_spin_orbit_eV_per_atom": -3.05, "band_gap_with_spin_orbit_eV": 3.84, "least_direct_gap_with_spin_orbit_eV": 3.87, "dimensions_of_bonding": 3, "is_polar": false, "nearest_neighbours_Å": {"W–O": 1.92, "Zr–O": 2.09, "Ca–O": 2.4}, "neighbours": {"Ca": "6 O at 2.40 Å [CaO₆ octahedron]", "Zr": "6 O at 2.09 Å [ZrO₆ octahedron, angles 76 to 96°]", "W": "6 O at 1.92 Å [WO₆ octahedron, angles 84 to 92°]", "O": "1 W at 1.92 Å, 1 Zr at 2.09 Å (W–O–Zr 100°) and 1 Ca at 2.40 Å"}, "shortest_distances_of_other_pairs_Å": {"Zr–W": 3.08, "Ca–Zr": 3.94, "Ca–W": 3.94}, "lowest_mixture_of_other_formulas": [{"formula": "CaWO4", "space_group": "I4_1/a", "share_of_atoms": 0.667, "formation_energy_eV_per_atom": -2.876, "structure_is_from": "the Materials Project"}, {"formula": "ZrO2", "space_group": "P2_1/c", "share_of_atoms": 0.333, "formation_energy_eV_per_atom": -3.742, "structure_is_from": "the Materials Project"}], "energy_above_that_mixture_meV_per_atom": 109}, "structure": {"cell": {"a": 5.34, "c": 9.803}, "sites": [["Ca", "2b", 0, 0, 0], ["Zr", "2c", "1/3", "2/3", 0.25], ["W", "2d", "2/3", "1/3", 0.25], ["O", "12i", 0.0238, 0.3787, 0.641]], "relaxed_in": "r²SCAN", "before_relaxation": {"source": "a calculated one from the Alexandria database", "space_group": "P-31c", "cell": {"a": 5.416, "c": 9.97}, "sites": [["Ca", "2b", 0, 0, 0], ["Zr", "2c", "1/3", "2/3", 0.25], ["W", "2d", "2/3", "1/3", 0.25], ["O", "12i", 0.0225, 0.3767, 0.6412]]}}, "notes_on_the_results": {"notes": ["Through its 6 O, Ca shares corners with 6 Zr and 6 W. Through its 6 O, Zr shares edges with 3 W, and corners with 6 Ca. Through its 6 O, W shares edges with 3 Zr, and corners with 6 Ca.", "No moments survive from a start with parallel spins.", "The band gap is indirect, from M to Γ. The least direct gap lies at Γ."]}, "run_times": {"relaxation_and_ground_state": ["The learned potential PET-MAD, first guess at the structure, which DFT may not use (18 atoms): 9 s on 4 vCPUs (Intel Xeon).", "r²SCAN single point, 3 runs (18 atoms): from 8 s (32 k-points) to 15 s (48 k-points, spin-polarised) on 4 vCPUs (AMD EPYC), summing to 36 s.", "r²SCAN relaxation (18 atoms, 48 k-points, 6 steps): 16 s on 4 vCPUs (AMD EPYC).", "r²SCAN single point with band energies (18 atoms, 48 k-points, bands at 52 k-points): 9 s on 16 vCPUs (AMD EPYC).", "r²SCAN single point with band energies (18 atoms, 48 k-points, bands at 9 k-points): 10 s on 4 vCPUs (AMD EPYC).", "r²SCAN+SOC single point with band energies (18 atoms, 32 k-points, bands at 8 k-points): 10 s on 16 vCPUs (AMD EPYC).", "Together these used 9.8 vCPU-minutes."]}}